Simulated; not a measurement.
{"formula": "CsHg2F7", "space_group": "Cmmm", "property": "magnetic ground state among collinear orders", "method": {"name": "r²SCAN+rVV10", "program": "dft", "known_error": "On oxides and halides that come out as metals without a U in our tests, it told rightly whether a magnet has a net moment or is an antiferromagnet in 25 of 44, and gave moments to 32 of 38 that have no magnetic order. Its competing phases and elements may have used any of our builds. Put on one zero, their energies agreed within 0.13 meV per atom in nine of ten, but about one magnetic run in fifty ended in another state."}, "notes": ["The moments are spins alone, and a site's is that within a sphere whose radius is about 0.4 of its atom's shortest bond.", "A label such as F1 counts that element's sites, in the structure's order.", "The values leave out spin–orbit coupling.", "Without a U, r²SCAN+rVV10 can turn an insulating oxide or halide with moments into a metal.", "r²SCAN+rVV10 can give a metal moments that are too large, or that the real one lacks, and can choose the wrong order."], "caution": "Some of these results are doubtful; see the notes after them.", "values": {"magnetic_order": "antiferromagnetic", "kind_of_order_is_decided_in_this_method": false, "net_moment_μB_per_formula_unit": 0.0, "site_moments_μB": {"Hg": [0.09, -0.09], "F1": [0.16, -0.16], "F3": [0.06, -0.06]}, "list_of_orders": [{"order": "the ground state's order (spins opposed in none of the F1–F1 pairs at 4.29 Å, all at 6.52 Å and half at 7.15 Å)", "energy_meV_per_magnetic_atom": -2.3}, {"order": "spins opposed in all of the F1–F1 pairs at 4.29 Å, none at 6.52 Å and none at 7.15 Å", "energy_meV_per_magnetic_atom": -1.5}, {"order": "parallel spins", "energy_meV_per_magnetic_atom": 0}, {"order": "spins opposed in all of the F1–F1 pairs at 4.29 Å, all at 6.52 Å and half at 7.15 Å", "energy_meV_per_magnetic_atom": 0.6}]}, "structure": {"cell": {"a": 6.486, "b": 12.813, "c": 4.297}, "sites": [["Cs", "2a", 0, 0, 0], ["Hg", "4j", 0, 0.3262, 0.5], ["F", "2c", 0.5, 0, 0.5], ["F", "4i", 0, 0.322, 0], ["F", "8q", 0.1873, 0.1541, 0.5]], "relaxed_in": "r²SCAN+rVV10", "starting_structure": "a calculated one from the Alexandria database"}, "ground_state": {"method": "r²SCAN+rVV10", "program": "dft", "energy_above_hull_meV_per_atom": 35}, "notes_on_the_results": {"notes": ["By their coarse meshes of k-points, the list's energies can be several meV off.", "The magnetic order is undecided, since the lowest states are too close to rank with confidence. One of them has a net moment of 0.8 μB per formula unit, and the values are for another. Spins are opposed in half of the Hg–Hg pairs at 3.79 Å and in none at 4.30 Å. The spins form (110) layers 2.0 to 3.8 Å apart, two up and two down. The pairs that F bridges at over 140° are Hg–F–Hg at 4.30 Å (177°) and 4.45 Å (180°), all parallel.", "This is the lowest state found from eight collinear starts. The list's distances and energies, per Hg, are from rougher runs with fewer k-points, on the structure relaxed from parallel spins. With the two compared states relaxed and with the full k-points, this state lies 2.9 meV per Hg below parallel spins. The list leaves out further states, from +4.1 up."]}}